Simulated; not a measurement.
{"formula": "W2MoTe2Se4", "space_group": "P3m1", "property": "Bader charges", "method": {"name": "r²SCAN+rVV10, with Bader's analysis of the density", "program": "our DFT code", "known_error": "In our tests on over 100 crystals, our DFT code's and VASP's mean charges of an element differed by 0.01 e in the median, and by about 0.3 e at most, in perchlorates, where our DFT code's match a calculation with all the electrons."}, "notes": ["Sites are numbered by element in the order of the structure's list, and are given only where an element's atoms differ by 0.05 e or more.", "A Bader charge is not an oxidation state: in a salt it's usually smaller, and in an alloy it also counts how the atoms share the space.", "Our own script averages the atoms' charges, and gives any maximum of the density on a bond between two like atoms of a non-metal or metalloid to those atoms.", "The values leave out spin–orbit coupling.", "The remaining notes are on the crystal's structure and ground state.", "The ground state's two gaps alone don't show whether spin–orbit coupling has inverted the bands.", "Without spin–orbit coupling, a narrow gap in r²SCAN+rVV10 of a compound of Sb, Te, Hg or Tl can be too wide as well as too narrow.", "With spin–orbit coupling a gap in r²SCAN+rVV10 is usually too narrow, unless the bands are inverted, so it needn't be nearer the real one than the gap without."], "caution": "The crystal's structure or ground state is in some doubt; see the notes after the results.", "structure": {"cell": {"a": 3.376, "c": 20.868}, "sites": [["W", "1a", 0, 0, 0], ["W", "1b", "1/3", "2/3", 0.33], ["Mo", "1a", 0, 0, 0.6589], ["Te", "1a", 0, 0, 0.2406], ["Te", "1a", 0, 0, 0.4194], ["Se", "1b", "1/3", "2/3", 0.0786], ["Se", "1b", "1/3", "2/3", 0.5805], ["Se", "1b", "1/3", "2/3", 0.7371], ["Se", "1b", "1/3", "2/3", 0.9215]], "relaxed_in": "r²SCAN+rVV10", "starting_structure": "a calculated one from the Alexandria database"}, "values": {"mean_charges_e": {"W": 0.93, "Mo": 1.09, "Te": -0.32, "Se": -0.58}, "charges_of_unlike_sites_e": {"W1": 1.2, "W2": 0.67, "Se1": -0.61, "Se2": -0.56, "Se3": -0.55, "Se4": -0.6}, "mean_basin_volumes_Å3": {"W": 15.3, "Mo": 14.2, "Te": 27.9, "Se": 26.3}}, "ground_state": {"method": "r²SCAN+rVV10", "program": "our DFT code", "energy_above_hull_meV_per_atom": 66, "magnetic_order": "none"}, "notes_on_the_results": {"notes": ["The remaining notes are on the crystal's structure and ground state.", "Another structure of this formula, one from the Materials Project in space group P-6m2, lies 26 meV per atom below the crystal."]}, "run_times": {"this_property": ["Our DFT code, r²SCAN+rVV10 single point with Bader charges (9 atoms, 242 k-points): 39 s on 4 vCPUs (AMD EPYC)."]}}